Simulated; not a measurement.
{"formula": "La6In5Ga", "space_group": "Cmmm", "property": "electric field gradients and quadrupole couplings", "method": {"name": "r²SCAN", "program": "dft", "known_error": "In our tests on 74 crystals, 83 quadrupole couplings of various elements lay typically 10% from the measured ones, and within 25% four times in five, though small ones can be far off."}, "notes": ["The gradients are for atoms at rest. Vzz is the tensor's principal value of largest size. A coupling is the size of eQVzz/h, for the isotope's tabulated quadrupole moment Q (Stone, IAEA, INDC(NDS)-0833, 2021). A site's number counts its element's sites in the structure's order.", "Spin–orbit coupling is left out, which can move the gradients at and beside In. In our tests it moved some heavy elements' by next to nothing, and Bi's in Bi₂Se₃ by over half."], "caution": "Some of these results are doubtful; see the notes after them.", "values": {"sites": {"La1": {"Vzz_1e21_V_per_m2": 1.05, "asymmetry": 0.54, "isotope": "139La", "quadrupole_coupling_size_MHz": 5.24, "highest_NQR_line_MHz": 1.09}, "La2": {"Vzz_1e21_V_per_m2": -0.72, "asymmetry": 0.08, "isotope": "139La", "quadrupole_coupling_size_MHz": 3.6, "highest_NQR_line_MHz": 0.771}, "In1": {"Vzz_1e21_V_per_m2": -1.28, "asymmetry": 0.77, "isotope": "115In", "quadrupole_coupling_size_MHz": 24.0, "highest_NQR_line_MHz": 3.8}, "In2": {"Vzz_1e21_V_per_m2": -0.76, "asymmetry": 0.11, "isotope": "115In", "quadrupole_coupling_size_MHz": 14.3, "highest_NQR_line_MHz": 2.38}, "In3": {"Vzz_1e21_V_per_m2": null}, "Ga": {"Vzz_1e21_V_per_m2": 0.54, "asymmetry": 0.06, "Vzz_axis": "along c", "isotope": "69Ga", "quadrupole_coupling_size_MHz": 2.24, "highest_NQR_line_MHz": 1.12}}}, "structure": {"cell": {"a": 5.565, "b": 16.69, "c": 7.832}, "sites": [["La", "4k", 0, 0, 0.2579], ["La", "8n", 0, 0.3379, 0.253], ["In", "2b", 0.5, 0, 0], ["In", "4i", 0, 0.1688, 0], ["In", "4j", 0, 0.1706, 0.5], ["Ga", "2c", 0.5, 0, 0.5]], "relaxed_in": "r²SCAN", "starting_structure": "a calculated one from the Alexandria database"}, "ground_state": {"method": "r²SCAN", "program": "dft", "energy_above_hull_meV_per_atom": 35, "magnetic_order": "none"}, "notes_on_the_results": {"notes": ["In 10²¹ V/m², Vzz comes out as +0.3 (asymmetry 0.40) at In3. That isn't given as a value, since it changes much with the k-points.", "At Ga, a coarser mesh of k-points changes the gradient by 11%.", "By Löwdin's projections, Ga's p orbital along the axis of Vzz holds 0.71 electrons, and the two across it 0.73 each on average. These counts move charge from anions to cations, so they compare only between sites with like neighbours, and to about 0.03 electron. In our tests an imbalance of under 0.2 electron followed the gradient poorly.", "At La1, La2, In1 and In2, a coarser mesh of k-points may change the gradient by up to a quarter, or by 0.04 × 10²¹ V/m² where it is small."]}, "run_times": {"this_property": ["r²SCAN single point with electric field gradients, 2 runs (12 atoms): 11 s (300 k-points) and 27 s (540 k-points) on 16 vCPUs (AMD EPYC).", "r²SCAN single point (12 atoms, 300 k-points): 21 s on 16 vCPUs (AMD EPYC).", "Together these used 16 vCPU-minutes."]}}